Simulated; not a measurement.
{"formula": "BeSnP2", "space_group": "I-42d", "property": "point defect", "of": {"defect": "interstitial H"}, "method": {"name": "r²SCAN supercell at one k-point, searched from several starting structures in PBEsol, corrected for its size, and set against HSE06's band edges", "program": "VASP 6.6.1, with our DFT code for the band edges and the permittivity, and pydefect 0.10.1 for the correction", "known_error": "This sort of defect wasn't checked systematically, but donors' levels deeper than 0.1 eV were 0.4 eV from measured ones on average, and anion vacancies' 0.6 eV; formation energies were 0.5 eV off for Schottky and Frenkel pairs, nearly all in halides, and a like calculation of neutral oxygen vacancies was 0.8 eV off."}, "notes": ["Charges from +1 to −1 were calculated, in a supercell of 48 atoms whose images lie 10.1 Å apart. There, at one mean-value k-point, away from Γ, VASP relaxed ten defect structures with PBEsol, and then, with r²SCAN, the best at each charge that the defect held. A relaxation stops, often at its first step in the second functional, once it is predicted to gain under 4 meV more in the first or 8 meV in the second, and that gain is counted. One that runs out of steps may have up to 50 meV left. The size correction (after Kumagai and Oba) uses a static permittivity of 11.7 to 11.8 by axis.", "H₂ is taken as no richer than at 1000 K and 1 bar, and all else is at 0 K.", "Only its likeliest places were calculated, so a lower one may have been missed. Only the nearest neighbours are listed, so longer bonds may be left out.", "The remaining notes are on the crystal's structure and ground state.", "The gap in r²SCAN is typically 20 to 30% too narrow, by our tests."], "values": {"host_band_gap_eV": 1.64, "stable_charges": [1, -1], "transition_levels": [{"charges": "+1/-1", "above_valence_band_eV": 1.16, "below_conduction_band_eV": 0.49}], "formation_energy_with_fermi_level_at_valence_band_top_eV": {"+1": 0.93, "0": 2.41, "-1": 3.24}, "formation_energy_with_fermi_level_in_mid_gap_eV": 1.75, "growth_for_these_energies": {"favours_the_defect": "most", "chemical_potentials_from_elements_at_0_K_eV": {"H": -0.71}, "in_equilibrium_with": ["H₂ gas at 1000 K and 1 bar"]}, "capture_of_a_carrier": {"charge_before": -1, "captures": "hole", "zero_phonon_line_eV": 0.83, "relaxation_energy_eV": 0.22, "mean_phonon_energy_meV": 31, "huang_rhys_factor": 7.1, "classical_barrier_to_nonradiative_capture_eV": 0.42, "emission_peak_if_radiative_eV": 0.61, "emission_width_at_300_K_eV": 0.27}}, "structure": {"cell": {"a": 5.408, "c": 10.874}, "sites": [["Be", "4a", 0, 0, 0], ["Sn", "4b", 0, 0, 0.5], ["P", "8d", 0.1986, 0.25, 0.125]], "relaxed_in": "r²SCAN", "starting_structure": "a calculated one from the Materials Project"}, "ground_state": {"method": "r²SCAN", "program": "our DFT code", "energy_above_hull_meV_per_atom": 5, "magnetic_order": "none"}, "notes_on_the_results": {"notes": ["Aligned by the mean electrostatic potential, HSE06's valence-band top lies 0.28 eV below r²SCAN's, and its conduction-band bottom 0.14 eV above r²SCAN's, whose gap is 1.21 eV with the supercell's settings. These values leave out spin–orbit coupling, which narrows the ground state's gap by 0.03 eV. Unless it is said below, a deep level stays put while those edges move, so its depth changes by that edge's shift.", "The level (+1/−1) takes more than one electron at once (negative U), and there the charge 0 lies 0.33 eV higher.", "At a charge of +1, it has 1 P at 1.43 Å. At a charge of −1, it has 1 P at 1.45 Å.", "At a charge of −1 the defect can capture a hole from the valence-band top, which frees 0.83 eV. The atoms then move, by 2.6 amu^½ Å in mass-weighted distance, and give 0.22 eV to phonons, so the emission peaks at 0.61 eV. Of that relaxation, 0.02 eV is the correction for the cell's size, mostly for the ions' polarisation beyond it. The motion and its forces are only those within the cell. By the forces that set off that motion, the phonons' mean energy is 31 meV, and so the Huang–Rhys factor is 7.1. That makes the band 0.20 eV wide at half its height in the cold, and 0.27 eV at 300 K. The two states' parabolas cross 0.42 eV up, which is the classical barrier to capture without light. Any error in HSE06's gap passes into these energies. This capture is at the level (0/−1), 0.83 eV above the valence-band top and 0.81 eV below the conduction-band bottom. That isn't among the levels above, since the state at a charge of 0 misses being stable by 0.33 eV where it comes nearest. In that state, with one unpaired electron and 39% of the atoms' spin on one Sn, it has 1 P at 1.43 Å. Stiff modes rule the phonons' mean energy, so the Huang–Rhys factor is a lower bound. In our tests in GaN, this method's emission peaks were 0.15 to 0.9 eV too low.", "H is bonded at −1 as it is at +1, so it isn't a hydride there, and the two electrons are on the host."]}, "run_times": {"this_property": ["Our DFT code, r²SCAN single point (8 atoms, 75 k-points): 6 s on 4 vCPUs (Intel Xeon Platinum 8488C).", "Our DFT code, HSE06 single point with band energies (8 atoms, 5×5×5 k-mesh, bands at 3 k-points): 62 s on 16 vCPUs (AMD EPYC).", "Our DFT code, r²SCAN single point with band energies (8 atoms, 147 k-points, bands at 4 k-points): 7 s on 4 vCPUs (AMD EPYC).", "Our DFT code, r²SCAN DFPT Γ-point phonons, permittivity and Born charges with their ground state (8 atoms, 147 k-points, 8×8×8 k-mesh for the density and further k-points of its own for the field's response): 29 s on 16 vCPUs (AMD EPYC).", "pydefect, finite-size charge corrections, 11 runs: 2 s each on 4 vCPUs (AMD EPYC), summing to 22 s.", "Its runs, timed or not, include those on the perfect crystal, and any on an element, but not those behind its hull of competing phases."]}}